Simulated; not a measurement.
{"formula": "RbZn4(BO3)3", "space_group": "P2/c", "property": "electric field gradients and quadrupole couplings", "method": {"name": "r²SCAN", "program": "dft", "known_error": "In our tests on 74 crystals, 83 quadrupole couplings of various elements lay typically 10% from the measured ones, and within 25% four times in five, though small ones can be far off."}, "notes": ["The gradients are for atoms at rest. Vzz is the tensor's principal value of largest size. A coupling is the size of eQVzz/h, for the isotope's tabulated quadrupole moment Q (Stone, IAEA, INDC(NDS)-0833, 2021). A site's number counts its element's sites in the structure's order.", "The remaining notes are on the crystal's structure and ground state.", "The gap in r²SCAN is typically 20 to 30% too narrow, by our tests."], "caution": "Some of these results are doubtful; see the notes after them.", "structure": {"cell": {"a": 6.854, "b": 5, "c": 12.696, "beta": 92.46}, "sites": [["Rb", "2e", 0, 0.2289, 0.25], ["Zn", "4g", 0.209, 0.3348, 0.5609], ["Zn", "4g", 0.487, 0.1494, 0.1246], ["B", "2f", 0.5, 0.6538, 0.25], ["B", "4g", 0.1897, 0.1531, 0.9535], ["O", "2f", 0.5, 0.3773, 0.25], ["O", "4g", 0.0436, 0.2525, 0.8914], ["O", "4g", 0.2628, 0.1057, 0.4381], ["O", "4g", 0.2737, 0.2956, 0.0378], ["O", "4g", 0.4065, 0.2087, 0.669]], "relaxed_in": "r²SCAN", "starting_structure": "a measured one from the Crystallography Open Database"}, "values": {"sites": {"Rb": {"Vzz_1e21_V_per_m2": 7.08, "asymmetry": 0.28, "isotope": "87Rb", "quadrupole_coupling_size_MHz": 22.9, "highest_NQR_line_MHz": 11.6}, "Zn1": {"Vzz_1e21_V_per_m2": -3.85, "asymmetry": 0.88, "isotope": "67Zn", "quadrupole_coupling_size_MHz": 11.3, "highest_NQR_line_MHz": 3.06}, "Zn2": {"Vzz_1e21_V_per_m2": -2.77, "asymmetry": 0.35, "isotope": "67Zn", "quadrupole_coupling_size_MHz": 8.16, "highest_NQR_line_MHz": 2.39}, "B1": {"Vzz_1e21_V_per_m2": 2.56, "asymmetry": 0.07, "Vzz_axis": "at 90° to its shortest bond (to O)", "isotope": "11B", "quadrupole_coupling_size_MHz": 2.51, "highest_NQR_line_MHz": 1.26}, "B2": {"Vzz_1e21_V_per_m2": 2.74, "asymmetry": 0.31, "Vzz_axis": "at 88° to its shortest bond (to O)", "isotope": "11B", "quadrupole_coupling_size_MHz": 2.69, "highest_NQR_line_MHz": 1.37}, "O1": {"Vzz_1e21_V_per_m2": -6.45, "asymmetry": 0.9, "isotope": "17O", "quadrupole_coupling_size_MHz": 3.99, "highest_NQR_line_MHz": 1.07}, "O2": {"Vzz_1e21_V_per_m2": -8.16, "asymmetry": 0.71, "isotope": "17O", "quadrupole_coupling_size_MHz": 5.05, "highest_NQR_line_MHz": 1.4}, "O3": {"Vzz_1e21_V_per_m2": -9.21, "asymmetry": 0.24, "isotope": "17O", "quadrupole_coupling_size_MHz": 5.7, "highest_NQR_line_MHz": 1.69}, "O4": {"Vzz_1e21_V_per_m2": 5.18, "asymmetry": 0.67, "isotope": "17O", "quadrupole_coupling_size_MHz": 3.21, "highest_NQR_line_MHz": 0.896}, "O5": {"Vzz_1e21_V_per_m2": 5.96, "asymmetry": 0.81, "isotope": "17O", "quadrupole_coupling_size_MHz": 3.69, "highest_NQR_line_MHz": 1.01}}}, "ground_state": {"method": "r²SCAN", "program": "dft", "energy_above_hull_meV_per_atom": 4, "magnetic_order": "none"}, "notes_on_the_results": {"notes": ["By Löwdin's projections, B1's p orbital along the axis of Vzz holds 0.55 electrons, and the two across it 0.63 each on average; B2's p orbital along the axis of Vzz holds 0.55 electrons, and the two across it 0.64 each on average. These counts move charge from anions to cations, so they compare only between sites with like neighbours, and to about 0.03 electron. In our tests an imbalance of under 0.2 electron followed the gradient poorly.", "Where the asymmetry is near 1, Vzz's sign and axis say little."]}, "run_times": {"this_property": ["r²SCAN single point with electric field gradients (34 atoms, 96 k-points): 18 s on 16 vCPUs (AMD EPYC).", "r²SCAN single point (34 atoms, 96 k-points): 24 s on 16 vCPUs (AMD EPYC).", "Together these used 11 vCPU-minutes."]}}